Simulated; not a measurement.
{"formula": "VN2F4", "space_group": "P2/m", "property": "magnetic ground state among collinear orders", "method": {"name": "r²SCAN+U+rVV10 (U = 1 eV on V)", "program": "dft", "known_error": "On oxides and halides with a U in our tests, it told rightly whether a magnet has a net moment or is an antiferromagnet in 158 of 184, missed measured ordered moments by 0.3 μB on average, and gave an order to 10 of 11 that really have none. Its competing phases and elements may have used one too. Put on one zero, their energies agreed within 0.13 meV per atom in nine of ten, but about one magnetic run in fifty ended in another state."}, "notes": ["The moments are spins alone, and a site's is that within a sphere whose radius is about 0.4 of its atom's shortest bond.", "A label such as F1 counts that element's sites, in the structure's order.", "In our tests on five chlorides and bromides, the gap in r²SCAN with a U was up to 1.5 eV too narrow. We have tested no fluoride, whose gap may be several eV too narrow.", "A U can give moments to a compound with one d electron that really has none, as it does the metal SrVO₃, and VO₂, whose ions really pair."], "caution": "Some of these results are doubtful; see the notes after them.", "structure": {"cell": {"a": 4.605, "b": 3.039, "c": 7.483, "beta": 96.82}, "sites": [["V", "1a", 0, 0, 0], ["N", "2n", 0.3805, 0.5, 0.492], ["F", "2m", 0.3252, 0, 0.1423], ["F", "2n", 0.135, 0.5, 0.8704]], "relaxed_in": "r²SCAN+U+rVV10 (U = 1 eV on V)", "starting_structure": "a calculated one from the Alexandria database"}, "values": {"magnetic_order": "ferromagnetic", "kind_of_order_is_decided_in_this_method": false, "net_moment_μB_per_formula_unit": 1.0, "magnetisation_T": 0.11, "site_moments_μB": {"V": 0.77, "F1": -0.04}, "list_of_orders": [{"order": "spins opposed in none of the V–V pairs at 3.04 Å, none at 4.60 Å and half at 7.48 Å", "energy_meV_per_magnetic_atom": 0.0}, {"order": "spins opposed in none of the V–V pairs at 3.04 Å, none at 4.60 Å and all at 7.48 Å", "energy_meV_per_magnetic_atom": 0.0}, {"order": "parallel spins", "energy_meV_per_magnetic_atom": 0}, {"order": "spins opposed in none of the V–V pairs at 3.04 Å, half at 4.60 Å and none at 7.48 Å", "energy_meV_per_magnetic_atom": 0.0}, {"order": "spins opposed in all of the V–V pairs at 3.04 Å, none at 4.60 Å and none at 7.48 Å", "energy_meV_per_magnetic_atom": 10.5}]}, "ground_state": {"method": "r²SCAN+U+rVV10", "program": "dft", "energy_above_hull_meV_per_atom": 39}, "notes_on_the_results": {"notes": ["By their coarse meshes of k-points, the list's energies can be several meV off.", "The crystal's relaxation began in space group P-1 with 7 atoms in the primitive cell, and ended within 0.03 Å of the higher symmetry of space group P2/m.", "The magnetic order is undecided, since the lowest states are too close to rank with confidence. One of them has opposed spins and no net moment, and the values are for another.", "This is the lowest state found from 18 collinear starts. The list's distances and energies, per V, are from rougher runs with fewer k-points, on the structure relaxed from parallel spins. With the two compared states relaxed and with the full k-points, the best other state lies within 0.1 meV per V of it. The list leaves out further states, from 0.0 up.", "The electrons with a U may settle in several states, and this is the lowest that a search found in this cell."]}}